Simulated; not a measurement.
{"series": "on bare Co(0001): CoCp(CO)₂ loses one CO after another, the first as it arrives from the gas", "what_changes": "the number of ligands already lost", "about": "These values are gathered from the members' own records, and the series may have further members that aren't given here. A pair of members is compared in the methods that have both. The methods disagree on it if two put it in opposite orders, each by more than any stated margin, and it's otherwise too close to tell if one is within that margin. Signs are counted likewise. A percentage is null where the mean size is within the margin. Agreement between methods doesn't show that they're right.", "quantities": [{"quantity": "the barrier from the lowest earlier minimum on the surface to the saddle, in eV"}, {"quantity": "the largest rise on the whole way from the reactants to the products, any desorption included, in eV"}, {"quantity": "the reaction energy, in eV", "methods_and_checks": [{"for": ["0"], "about": "Plane-wave PAW DFT on slabs in the DFT code, with no zero-point terms. A learned potential proposed the structures, r²SCAN+rVV10 converged them, and any other method is a single point on those. This sort of step missed our check against measurements. Against 10 barriers from the gas to the dissociation of H₂, CH₄ and NH₃ on elemental metals, derived from experiments, r²SCAN+rVV10 was off by 0.34 eV on average (55% of their mean size), and too low in 9. Of 24 differences over 0.3 eV between those cases, r²SCAN+rVV10 had the right sign in 24, and was off by 0.26 eV (35%) on average. Most of the references are for a rigid face, where ours relaxes. That of H₂ on Ru is on the way in from the gas, where ours is a later saddle. No precursor was checked. The methods' agreement is therefore also counted without them."}, {"for": ["1"], "about": "Plane-wave PAW DFT on slabs in the DFT code, with no zero-point terms. A learned potential proposed the structures, r²SCAN+rVV10 converged them, and any other method is a single point on those. This sort of step hasn't been checked against measurements. Where 17 of our saddles' energies from the gas were set against experiments, mostly for small molecules on silicon and metals, r²SCAN+rVV10 was off by 0.38 eV on average (70% of their mean size), and too low in 16. On the same structures the error was 0.30 eV (55%) in rev-vdW-DF2, 0.28 eV (51%) in RPBE. The methods' agreement is therefore also counted without them."}], "members": [{"member": "0", "r²SCAN+rVV10": -3.14, "rev-vdW-DF2": -2.72, "RPBE": -1.07}, {"member": "1", "r²SCAN+rVV10": -0.11, "rev-vdW-DF2": 0.17, "RPBE": -0.13}], "agreement": {"margin": 0.03, "rev-vdW-DF2 against r²SCAN+rVV10": {"on_each_member's_sign": {"agree": 1, "disagree": 1}, "on_each_pair's_order": {"agree": 1, "disagree": 0}, "mean_difference": 0.35, "mean_absolute_difference_as_percent_of_the_mean_size": 21.5, "mean_absolute_difference_in_changes_between_members_as_percent_of_their_mean_size": 4.6}, "RPBE against r²SCAN+rVV10": {"on_each_member's_sign": {"agree": 2, "disagree": 0}, "on_each_pair's_order": {"agree": 1, "disagree": 0}, "mean_difference": 1.03, "mean_absolute_difference_as_percent_of_the_mean_size": 64.3, "mean_absolute_difference_in_changes_between_members_as_percent_of_their_mean_size": 69.0}}}]}